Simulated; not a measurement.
{"formula": "Li3Ta7O19", "space_group": "P6_3/m", "property": "elastic stiffness", "method": {"name": "r²SCAN, from the stresses under strains of about 1% with the atoms relaxed, at 0 K", "program": "dft", "known_error": "In our tests of r²SCAN on semiconductors and insulators without moments, the bulk modulus was typically 6% from the measured one (167 crystals), and the shear modulus 4%, mostly too high (57)."}, "notes": ["The constants are the independent ones, in Voigt's notation, with x along a and y in the plane of a and b.", "The values leave out spin–orbit coupling.", "The remaining notes are on the crystal's structure and ground state.", "In a wide-gap oxide of Ti, V, Nb, Ta, Mo or W, the gap in r²SCAN is typically 0 to 15% below the measured edge of absorption, by our tests."], "structure": {"cell": {"a": 6.243, "c": 19.921}, "sites": [["Li", "6g", 0.5, 0, 0], ["Ta", "2b", 0, 0, 0], ["Ta", "12i", 0.0289, 0.3341, 0.155], ["O", "4e", 0, 0, 0.1639], ["O", "4f", "1/3", "2/3", 0.1407], ["O", "6h", 0.0708, 0.3627, 0.25], ["O", "12i", 0.0558, 0.2903, 0.0547], ["O", "12i", 0.088, 0.4217, 0.6496]], "relaxed_in": "r²SCAN", "starting_structure": "a calculated one from the Materials Project"}, "values": {"bulk_modulus_GPa": null, "shear_modulus_GPa": null, "young_modulus_GPa": null, "poisson_ratio": null, "elastically_stable": false, "elastic_constants_GPa": {"C11": 261, "C12": 267, "C13": 93.9, "C33": 379, "C44": 77.7}, "density_g_per_cm3": 7.86}, "ground_state": {"method": "r²SCAN", "program": "dft", "energy_above_hull_meV_per_atom": 66, "magnetic_order": "none"}, "notes_on_the_results": {"notes": ["The crystal is mechanically unstable, and has no moduli: the strain ε₆ lowers its energy."]}, "run_times": {"this_property": ["r²SCAN relaxation in a fixed cell for the elastic constants, 5 runs (58 atoms, 50 k-points): from 19 s (3 steps) to 87 s (6 steps) on 16 vCPUs (AMD EPYC), summing to 4.3 min."]}}